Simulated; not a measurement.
{"formula": "Mg6RhAu5", "space_group": "Cmmm", "property": "orbital make-up of the electronic states", "method": {"name": "r²SCAN, with Löwdin's projections of the states", "program": "our DFT code", "known_error": "In our tests on 61 crystals, our DFT code and VASP agreed within 0.05 eV on a centre and 1 point on a share nine times in ten, but another choice of orbitals often changes a share by 10 to 60% of itself, and typically moves a centre by 0.1 eV, or by 0.3 for an early metal's d and 0.7 for a metal's p."}, "notes": ["Our DFT code projects the states on free atoms' orbitals, made orthogonal by Löwdin's method, and our own script averages over energy, so counts and shares are approximate.", "A shell's centre is the mean energy of the middle 80% of its filled states, over all its element's atoms, and its marks are the means around their 10% and 90% points. Its count includes its share of the bonds, so a formally empty shell has one too.", "Energies are from the Fermi level, and states are counted down to −12 eV. A shell may have gaps between its marks, so its centre is a mean and needn't be a level. Weight in a distant band can pull a mark far out, and the centre too.", "Densities of states are of both spins, and are converged to about 5%, except beside narrow peaks and in dips. Those at the Fermi level are averaged over about 0.1 eV, so beside a steep edge they take in its tail.", "These states are calculated without spin–orbit coupling, which would split Au 5d."], "caution": "Some of these results are doubtful; see the notes after them.", "structure": {"cell": {"a": 4.6, "b": 13.842, "c": 6.394}, "sites": [["Mg", "4k", 0, 0, 0.2451], ["Mg", "8n", 0, 0.3375, 0.2437], ["Rh", "2b", 0.5, 0, 0], ["Au", "2c", 0.5, 0, 0.5], ["Au", "4i", 0, 0.1635, 0], ["Au", "4j", 0, 0.1715, 0.5]], "relaxed_in": "r²SCAN", "starting_structure": "a calculated one from the Alexandria database"}, "values": {"filled_shells": {"Rh 4d": {"electrons_per_atom": 9.0, "centre_eV": -1.91, "lower_mark_eV": -3.5, "upper_mark_eV": -0.9}, "Au 5d": {"electrons_per_atom": 9.8, "centre_eV": -5.11, "lower_mark_eV": -6.1, "upper_mark_eV": -3.9}}, "states_at_the_fermi_level_per_eV_per_atom": 0.31, "mean_states_per_eV_per_atom_in_ranges_from_the_fermi_level": {"−1.5 to 0 eV": 0.34, "−0.3 to 0 eV": 0.33, "0 to 0.3 eV": 0.31, "0 to 1.5 eV": 0.28}, "shares_at_the_fermi_level_percent": {"Rh 4d": 17, "Au 5d": 7, "the rest": 76}, "states_at_the_fermi_level_per_eV_per_atom_of_its_element": {"Rh 4d": 0.64, "Au 5d": 0.054}}, "ground_state": {"method": "r²SCAN", "program": "our DFT code", "energy_above_hull_meV_per_atom": 13, "magnetic_order": "none"}, "notes_on_the_results": {"notes": ["Within 1.5 eV of the Fermi level the density of states, per eV and atom and averaged over about 0.1 eV, is highest (0.47) at the lower end of that range. Within 1.5 eV of the Fermi level it is lowest (0.25) at +1.45 eV.", "The rest of the states lies in shells that aren't named, such as most elements' outer s, or in no orbital, as between the atoms. At the Fermi level it is so large that the named shells are a poor description. Most metals' empty p shells aren't projected on, so their neighbours' counts and shares take in part of that weight.", "The remaining notes are on the crystal's structure and ground state.", "The crystal's relaxation began in space group P2/m with 12 atoms in the primitive cell, and ended within 0.03 Å of the higher symmetry of space group Cmmm."]}, "run_times": {"this_property": ["Our DFT code, r²SCAN single point with density of states (12 atoms, 240 k-points, 1,650-point k-mesh for the density of states): 51 s on 16 vCPUs (AMD EPYC)."]}}